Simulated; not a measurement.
{"formula": "Na2BiNpSe4", "space_group": "P2/m", "property": "relaxed structure and formation energy", "method": {"name": "r²SCAN+rVV10", "program": "dft", "known_error": "On compounds of Pa to Cm in our tests, with or without rVV10, it missed over 50 measured formation enthalpies by 0.07 to 0.08 eV per atom and 147 volumes by 2.2% on average."}, "notes": ["A learned potential took the relaxation's first steps, and DFT finished it. No distortion of lower symmetry was looked for, except any that an order of spins or orbitals brings, so the crystal may be unstable against one.", "The values with spin–orbit coupling rest on a further run, with no atom moved and the spins started along c. All the others leave it out. With Pa to Cm we haven't tested the coupling's effect on the formation energy against measurement, and it can differ much between functionals and between programs.", "The hull is built from a list of measured and predicted phases of these elements, in the same method. Most of those were relaxed by a learned potential and then loosely by DFT, which in a few left the potential's cell as it was.", "In our tests the cohesive energies of Th to Cm missed by up to 1 eV per atom.", "Without spin–orbit coupling, which lowers free atoms of Tl, Pb, Bi and Po, the cohesive energy is too high.", "A label such as Na1 counts that element's sites, in the structure's order.", "The formation energy is relative to bcc Na, rhombohedral Bi, α-Np and trigonal Se.", "Our list of phases has no other structure of this formula, so none was compared.", "A partly filled 5f shell has several states in r²SCAN, and a calculation can end in one that is up to 0.1 eV per atom above the lowest, with another gap and another ranking of the magnetic orders.", "The moments on neptunium are the spins alone, without the orbital moment, which opposes the spin and is usually as large or larger. The real moments on neptunium, and their order, may be quite different, or they may vanish.", "Neptunium has no stable isotope, so this crystal is radioactive.", "Its two gaps alone don't show whether spin–orbit coupling has inverted the bands.", "With spin–orbit coupling a gap in r²SCAN+rVV10 is usually too narrow, unless the bands are inverted, so it needn't be nearer the real one than the gap without.", "r²SCAN+rVV10 can choose the wrong magnetic order, or give one to a crystal that really has none."], "caution": "Some of these results are doubtful; see the notes after them.", "values": {"formation_energy_eV_per_atom": -1.291, "energy_above_hull_meV_per_atom": 5, "cohesive_energy_eV_per_atom": 3.86, "band_gap_eV": 0.76, "gap_is_direct": true, "least_direct_gap_eV": 0.76, "density_g_per_cm3": 6.31, "volume_Å3_per_atom": 26.56, "magnetic_order": "antiferromagnetic", "kind_of_order_is_decided_in_this_method": false, "net_moment_μB_per_formula_unit": 0.0, "formation_energy_with_spin_orbit_eV_per_atom": -1.227, "band_gap_with_spin_orbit_eV": 0.16, "dimensions_of_bonding": 3, "is_polar": false, "nearest_neighbours_Å": {"Np–Se": 2.94, "Bi–Se": 2.95, "Na–Se": 3.02}, "neighbours": {"Na1": "6 Se at 3.02 Å [NaSe₆ octahedron]", "Na2": "6 Se at 3.02 Å [NaSe₆ octahedron]", "Bi": "6 Se at 2.95 Å [BiSe₆ octahedron]", "Np": "6 Se (4 at 2.94 and 2 at 2.95 Å) [NpSe₆ octahedron]", "Se1": "1 Np at 2.95 Å, 2 Bi at 2.95 Å and 3 Na at 3.02 Å", "Se2": "2 Np at 2.94 Å, 1 Bi at 2.95 Å and 3 Na at 3.02 Å"}, "lowest_mixture_of_other_formulas": [{"formula": "NaBiSe2", "space_group": "R-3m", "share_of_atoms": 0.5, "formation_energy_eV_per_atom": -0.859, "structure_is_from": "the Materials Project"}, {"formula": "NaNpSe2", "space_group": "R-3m", "share_of_atoms": 0.5, "formation_energy_eV_per_atom": -1.734, "structure_is_from": "OQMD"}], "energy_above_that_mixture_meV_per_atom": 5}, "structure": {"cell": {"a": 7.292, "b": 4.213, "c": 7.335, "beta": 109.44}, "sites": [["Na", "1a", 0, 0, 0], ["Na", "1e", 0.5, 0.5, 0], ["Bi", "1f", 0, 0.5, 0.5], ["Np", "1g", 0.5, 0, 0.5], ["Se", "2m", 0.2475, 0, 0.7414], ["Se", "2n", 0.2536, 0.5, 0.2592]], "relaxed_in": "r²SCAN+rVV10", "before_relaxation": {"source": "a calculated one from the Alexandria database", "space_group": "P2/m", "cell": {"a": 7.346, "b": 4.25, "c": 7.441, "beta": 109.4}, "sites": [["Na", "1a", 0, 0, 0], ["Na", "1e", 0.5, 0.5, 0], ["Bi", "1f", 0, 0.5, 0.5], ["Np", "1g", 0.5, 0, 0.5], ["Se", "2m", 0.25, 0, 0.7373], ["Se", "2n", 0.2611, 0.5, 0.2677]]}}, "notes_on_the_results": {"notes": ["Through its 6 Se, Na1 shares edges with 6 Na, 4 Bi and 2 Np, and corners with 6 Np. Through its 6 Se, Na2 shares edges with 6 Na, 2 Bi and 4 Np, and corners with 6 Bi. Through its 6 Se, Bi shares edges with 6 Na, 2 Bi and 4 Np, and corners with 6 Na. Through its 6 Se, Np shares edges with 6 Na, 4 Bi and 2 Np, and corners with 6 Na.", "The magnetic order is undecided, since the lowest states are too close to rank with confidence.", "Its gap is called direct or indirect in the zone of the magnetic cell, which is twice as large as the crystal's primitive cell and folds its bands. r²SCAN puts the filled 5f levels of neptunium too high and the empty ones too low, so the real gap may be much wider than r²SCAN's."]}, "run_times": {"relaxation_and_ground_state": ["The learned potential PET-OMat, first guess at the structure, which DFT may not use (8 atoms): 9 s on 4 vCPUs (AMD EPYC).", "r²SCAN+rVV10 single point, 9 runs (8 atoms, spin-polarised): from 39 s (54 k-points, light settings) to 4.5 min (48 k-points) on 4 vCPUs (Intel Xeon), summing to 11 min.", "r²SCAN+rVV10 single point, 13 runs (spin-polarised): from 11 s (16 atoms, 3×3×3 k-mesh, light settings) to 24 min (32 atoms, 60 k-points) on 16 vCPUs, summing to 62 min.", "r²SCAN+rVV10 single point (32 atoms, 72 k-points, spin-polarised): 13 min on 32 vCPUs (Intel Xeon).", "r²SCAN+rVV10 relaxation (8 atoms, 100 k-points, spin-polarised, 6 steps): 4.2 min on 16 vCPUs (Intel Xeon).", "r²SCAN+rVV10 relaxation (32 atoms, 24 k-points, spin-polarised, 4 steps): 15 min on 32 vCPUs (Intel Xeon).", "r²SCAN+rVV10 relaxation, with its SCF unconverged (32 atoms, 24 k-points, spin-polarised): 4.9 min on 16 vCPUs (Intel Xeon).", "r²SCAN+rVV10 single point, with its SCF unconverged (32 atoms, 72 k-points, spin-polarised): 8.0 min on 16 vCPUs (Intel Xeon).", "r²SCAN+rVV10 single point with band energies, 3 runs (16 atoms, spin-polarised): from 2.4 min (36 k-points, bands at 13 k-points) to 10 min (144 k-points, bands at 30 k-points) on 16 vCPUs, summing to 18 min.", "r²SCAN+rVV10+SOC single point with band energies, 2 runs (16 atoms, 36 k-points): 36 min (bands at 13 k-points) and 43 min (with a search for the band edges over many further k-points) on 16 vCPUs (Intel Xeon).", "Together these used 63 vCPU-hours."]}}